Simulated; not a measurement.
{"formula": "Sc2OSe2", "space_group": "C2/m", "property": "lattice thermal conductivity", "of": {"temperature_K": 300}, "method": {"name": "the phonons' Boltzmann equation with three-phonon, four-phonon and isotope scattering, and wave-like tunnelling between branches, on forces from r²SCAN", "program": "The DFT code, phono3py 4.13 and FourPhonon 1.3, with our own scripts for the force constants", "known_error": "In our test of r²SCAN near 300 K on 44 crystals that are bonded in three dimensions, it lay typically 13% above single crystals' measured values and 50% above polycrystals', and one in ten was off by a factor of 2."}, "notes": ["The crystal is taken as perfectly ordered, and any mixing of its elements on one kind of site, as in a solid solution, would usually lower the conductivity, and greatly if their masses differ widely.", "The conductivity is a mean over directions, for the perfect lattice as it is at 0 K, whether or not that survives to this temperature.", "The force constants were fitted to the forces in 142 randomly displaced supercells, with Born charges found by perturbation theory with r²SCAN.", "The strongest bonds set the cubic forces' share, which says little of a loosely held atom.", "The carriers' medians are weighted by the heat that each mode carries, and that of the free path needn't be the product of the other two. These medians follow whichever modes still carry the heat, so more scattering can raise them.", "The carriers' speed along a direction is only its part that way, and the figures that name no direction are of the mean.", "Branches are counted from the lowest at each wavevector.", "The phonons' mesh has 990 wavevectors, and a listed mode's share of the heat is that of all its equivalent wavevectors together. The modes nearest Γ also stand for the longer waves that the mesh misses, so their shares, and those of the lowest frequencies, depend on the mesh.", "Tunnelling between branches is in the conductivity, and is left out of the shares of the heat and of the medians.", "An element's sites are numbered in the order in which the structure lists them.", "Wavevectors q are in the reciprocal axes of the conventional cell.", "The remaining notes are on the crystal's structure and ground state.", "The gap in r²SCAN is typically 20 to 30% too narrow, by our tests."], "structure": {"cell": {"a": 11.836, "b": 5.41, "c": 7.361, "beta": 120.63}, "sites": [["Sc", "4i", 0.0246, 0, 0.3163], ["Sc", "4i", 0.3079, 0, 0.8802], ["O", "4i", 0.1269, 0, 0.6318], ["Se", "4i", 0.1805, 0, 0.1093], ["Se", "4i", 0.4601, 0, 0.7164]], "relaxed_in": "r²SCAN", "starting_structure": "a calculated one from the Alexandria database"}, "values": {"conductivity_W_per_m_K": 7.1, "conductivity_by_axis_W_per_m_K": {"a": 5.9, "b": 11, "c": 4.3}, "principal_conductivities_W_per_m_K": [4.3, 6.4, 11], "isotopically_pure_conductivity_W_per_m_K": 7.3, "conductivity_in_100_nm_grains_W_per_m_K": 4.5, "conductivity_by_axis_within_one_100_nm_grain_W_per_m_K": {"a": 3.3, "b": 7.4, "c": 2.3}, "frequency_below_which_heat_is_carried_in_100_nm_grains_cm-1": {"50%": 85, "90%": 199}, "percent_of_heat_by_the_lowest_three_branches_in_100_nm_grains": 54, "lattice_thermal_diffusivity_mm2_per_s": 3.9, "isochoric_heat_capacity_MJ_per_m3_K": 1.81, "heat_carriers": {"median_free_path_nm": 35, "median_speed_km_per_s": 2.6, "median_lifetime_ps": 12, "percent_of_heat_capacity_that_carries_half_the_heat": 1.6}, "heat_carriers_along_the_best_direction": {"median_speed_km_per_s": 2.3, "median_lifetime_ps": 6.8, "percent_of_heat_capacity_that_carries_half_the_heat": 2.0}, "heat_carriers_along_the_worst_direction": {"median_speed_km_per_s": 2.1, "median_lifetime_ps": 20, "percent_of_heat_capacity_that_carries_half_the_heat": 0.27}, "frequency_below_which_heat_is_carried_cm-1": {"50%": 60, "90%": 167}, "percent_of_heat_by_frequency_cm-1": {"0 to 25": 19, "25 to 50": 23, "50 to 75": 19, "75 to 100": 10, "100 to 125": 8, "125 to 150": 6, "150 to 175": 7, "175 to 200": 2, "200 to 225": 1, "225 to 250": 1, "over 250": 4}, "percent_of_heat_by_branch": {"1": 31, "2": 24, "3": 15, "4": 2, "5": 2, "6": 2, "7 to 30": 24}, "modes_that_carry_the_most_heat": [{"branch": 2, "at": "q = (0, 1/11, 0)", "equivalent_wavevectors": 2, "frequency_cm-1": 16, "speed_km_per_s": 2.9, "lifetime_ps": 410, "percent_of_heat": 3.6}, {"branch": 1, "at": "q = (1/5, 0, 0)", "equivalent_wavevectors": 2, "frequency_cm-1": 18, "speed_km_per_s": 2.8, "lifetime_ps": 390, "percent_of_heat": 3.4}, {"branch": 2, "at": "q = (1/5, 0, −1/9)", "equivalent_wavevectors": 2, "frequency_cm-1": 18, "speed_km_per_s": 2.8, "lifetime_ps": 350, "percent_of_heat": 3.2}, {"branch": 1, "at": "q = (0, 0, 1/9)", "equivalent_wavevectors": 2, "frequency_cm-1": 15, "speed_km_per_s": 2.5, "lifetime_ps": 450, "percent_of_heat": 3.0}, {"branch": 1, "at": "q = (0, 1/11, 0)", "equivalent_wavevectors": 2, "frequency_cm-1": 14, "speed_km_per_s": 2.6, "lifetime_ps": 390, "percent_of_heat": 2.8}, {"branch": 3, "at": "q = (1/5, 1/11, 0)", "equivalent_wavevectors": 4, "frequency_cm-1": 45, "speed_km_per_s": 5.3, "lifetime_ps": 23, "percent_of_heat": 1.2}, {"branch": 3, "at": "q = (0, 1/11, 1/9)", "equivalent_wavevectors": 4, "frequency_cm-1": 42, "speed_km_per_s": 5.5, "lifetime_ps": 20, "percent_of_heat": 1.1}, {"branch": 3, "at": "q = (1/5, 1/11, −1/9)", "equivalent_wavevectors": 4, "frequency_cm-1": 46, "speed_km_per_s": 5.6, "lifetime_ps": 18, "percent_of_heat": 1.0}], "heat_capacity_weighted_anharmonic_linewidth_percent_of_frequency": 1.5, "cubic_forces_at_classical_thermal_displacements_percent_of_harmonic": 17, "four_phonon_percent_of_heat_carrying_phonons_scattering": 8, "tunnelling_percent_of_conductivity": 3}, "ground_state": {"method": "r²SCAN", "program": "dft", "energy_above_hull_meV_per_atom": 44, "magnetic_order": "none"}, "notes_on_the_results": {"notes": ["The direction of the lowest principal value lies 2° from c.", "The conductivity would be 9% higher without four-phonon scattering, and unchanged in the relaxation-time approximation.", "Our own correction for the longest sound waves, which phono3py's mesh samples poorly, gives 11% of the conductivity.", "The grains' walls are taken to scatter every phonon. The conductivity in grains includes 0.23 W/(m K) of tunnelling, which was calculated again with the walls' scattering added to the modes' widths. The values by axis within one grain include tunnelling.", "Tunnelling isn't calculated again for the mean values without four-phonon scattering and with one isotope of each element, but is held at 0.23 W/(m K).", "By the fitted force constants, the lowest optical mode at Γ is 95 cm⁻¹, with 79% of its kinetic energy on Se (69% on Se2) and 20% on Sc; and the lowest mode of the waves that double the cell, at q = (1, 0, 1/2), is 48 cm⁻¹, with 66% of its kinetic energy on Se (39% on Se1 and 27% on Se2) and 29% on Sc (15% on Sc2 and 14% on Sc1). A mode can be low because its atoms are heavy, so these shares needn't show which atom is held most loosely.", "A separate calculation of its harmonic spectrum, by frozen waves, found no imaginary mode at its own wavevectors."]}, "run_times": {"this_property": ["Drawing of randomly displaced supercells: 1 s on 4 vCPUs (AMD EPYC).", "r²SCAN single point, 106 runs: from 6 s (40 atoms, 9 k-points) to 26 s (50 atoms, 18 k-points) on 16 vCPUs (AMD EPYC), summing to 23 min.", "r²SCAN single point, 40 runs: from 15 s (30 atoms, 9 k-points) to 28 s (40 atoms, 2×2×2 k-mesh) on 4 vCPUs (AMD EPYC), summing to 15 min.", "r²SCAN DFPT permittivity and Born charges with their ground state (10 atoms, 72 k-points, further k-points of its own for the field's response): 97 s on 4 vCPUs (AMD EPYC).", "phono3py and FourPhonon, phonon Boltzmann transport with three-phonon scattering and randomly sampled four-phonon processes, after a fit of force constants to given forces (10 atoms, 990 three-phonon q-points): 5.8 min on 16 vCPUs (AMD EPYC).", "Together these used 8.7 vCPU-hours."]}}